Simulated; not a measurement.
{"formula": "CdS", "space_group": "F-43m", "property": "point defect", "of": {"defect": "Y on Cd's site"}, "method": {"name": "r²SCAN supercell at one k-point, searched from several starting structures in PBEsol, corrected for its size, and set against HSE06's band edges, with the energies of the states that are stable or nearly so from a larger supercell of 128 atoms", "program": "VASP 6.6.1, with our DFT code for the band edges and the permittivity, and pydefect 0.10.1 for the correction", "known_error": "Twenty donors' levels were 0.15 eV from measured ones on average, but the seven deeper than 0.1 eV were 0.4 off and the worst 1.4; formation energies were 0.5 eV off for Schottky and Frenkel pairs, nearly all in halides, and a like calculation of neutral oxygen vacancies was 0.8 eV off; those tests had no larger supercell."}, "notes": ["Charges from +1 to −1 were calculated, in a supercell of 54 atoms whose images lie 12.5 Å apart. There, at one mean-value k-point, away from Γ, VASP relaxed eight defect structures with PBEsol, and then, with r²SCAN, the best at each charge that the defect held. A relaxation stops, often at its first step in the second functional, once it is predicted to gain under 4 meV more in the first or 8 meV in the second, and that gain is counted. One that runs out of steps may have up to 50 meV left. The size correction (after Kumagai and Oba) uses a static permittivity of 9.1.", "A DX centre isn't ruled out, since the search has missed that deep state of charge −1 in other such donors. Only the nearest neighbours are listed, so longer bonds may be left out.", "The remaining notes are on the crystal's structure and ground state.", "The gap in r²SCAN is typically 20 to 30% too narrow, by our tests."], "caution": "Some of these results are doubtful; see the notes after them.", "values": {"host_band_gap_eV": 2.11, "stable_charges": [1, 0], "further_charges_may_be_stable": true, "transition_levels": [{"charges": "+1/0", "above_valence_band_eV": 2.08, "below_conduction_band_eV": 0.03, "kind": "shallow donor"}], "formation_energy_with_fermi_level_at_valence_band_top_eV": {"+1": -0.96, "0": 1.12}, "formation_energy_with_fermi_level_in_mid_gap_eV": 0.1, "growth_for_these_energies": {"favours_the_defect": "most", "chemical_potentials_from_elements_at_0_K_eV": {"Y": -3.61, "Cd": 0.0}, "in_equilibrium_with": ["elemental Cd", "solid Y₂CdS₄ from the Materials Project"]}}, "structure": {"cell": {"a": 5.878}, "sites": [["Cd", "4a", 0, 0, 0], ["S", "4c", 0.25, 0.25, 0.25]], "relaxed_in": "r²SCAN", "starting_structure": "a measured one from the Crystallography Open Database"}, "ground_state": {"method": "r²SCAN", "program": "our DFT code", "energy_above_hull_meV_per_atom": 0, "magnetic_order": "none"}, "notes_on_the_results": {"notes": ["Aligned by the mean electrostatic potential, HSE06's valence-band top lies 0.38 eV below r²SCAN's, and its conduction-band bottom 0.20 eV above r²SCAN's, whose gap is 1.53 eV with the supercell's settings. Unless it is said below, a deep level stays put while those edges move, so its depth changes by that edge's shift.", "With r²SCAN, VASP also relaxed the states that are stable or nearly so in a larger supercell, of 128 atoms whose images lie 16.6 Å apart, and corrected them likewise. That changed their energies by −0.01 eV at +1. The results include those changes, while the structures and any other state's energy are the first cell's. Counting from the valence-band top, the first cell alone gave (+1/0) shallow, about 0.027 eV from the conduction-band bottom by a hydrogen-like model.", "The level (+1/0) is shallow: no deeper state of its electron was found by a search that began in PBEsol, and a hydrogen-like model with a calculated band mass of 0.17 free-electron masses binds it by roughly 0.027 eV.", "At a charge of +1, it has 4 S at 2.60 Å, where Cd had 4 S at 2.55 Å.", "With the Fermi level less than 0.96 eV above the valence-band top its energy is below zero, so it would form until it had pushed the Fermi level back.", "Another form of this crystal is 3 meV per atom lower, so this one may be unstable to a distortion that this supercell can't hold."]}, "run_times": {"this_property": ["Our DFT code, r²SCAN single point (2 atoms, 6×6×6 k-mesh): 3 s on 4 vCPUs (AMD EPYC).", "Our DFT code, HSE06 single point (2 atoms, 6×6×6 k-mesh): 4 s on 16 vCPUs (AMD EPYC).", "Our DFT code, r²SCAN single point with band energies (2 atoms, 7×7×7 k-mesh, bands at 4 k-points): 4 s on 4 vCPUs (AMD EPYC).", "Our DFT code, r²SCAN DFPT Γ-point phonons, permittivity and Born charges with their ground state (2 atoms, 7×7×7 k-mesh, 9×9×9 k-mesh for the density and further k-points of its own for the field's response): 11 s on 4 vCPUs (AMD EPYC).", "pydefect, finite-size charge corrections, 8 runs: 2 to 3 s each on 4 vCPUs (AMD EPYC), summing to 23 s.", "Its runs, timed or not, include those on the perfect crystal, and any on an element, but not those behind its hull of competing phases."]}}